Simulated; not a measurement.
{"formula": "LiC3O3N3H3Cl", "space_group": "R3m", "property": "electric field gradients and quadrupole couplings", "method": {"name": "r²SCAN+rVV10", "program": "dft", "known_error": "In our tests on 74 crystals, 83 quadrupole couplings of various elements lay typically 10% from the measured ones, and within 25% four times in five, though small ones can be far off."}, "notes": ["The gradients are for atoms at rest. Vzz is the tensor's principal value of largest size. A coupling is the size of eQVzz/h, for the isotope's tabulated quadrupole moment Q (Stone, IAEA, INDC(NDS)-0833, 2021).", "Our tests had no ²H, and no ¹⁴N in a molecule. Where water or a CH₃, NH₃ or NH₄ group turns, a measured coupling is an average, and can be far smaller.", "The remaining notes are on the crystal's structure and ground state.", "The gap in r²SCAN+rVV10 is typically 20 to 30% too narrow, by our tests."], "values": {"sites": {"Li": {"Vzz_1e21_V_per_m2": 0.069, "asymmetry": 0.0, "isotope": "7Li", "quadrupole_coupling_size_MHz": 0.067, "highest_NQR_line_MHz": 0.033}, "C": {"Vzz_1e21_V_per_m2": 2.53, "asymmetry": 0.52}, "O": {"Vzz_1e21_V_per_m2": -14.1, "asymmetry": 0.54, "isotope": "17O", "quadrupole_coupling_size_MHz": 8.7, "highest_NQR_line_MHz": 2.48}, "N": {"Vzz_1e21_V_per_m2": -6.72, "asymmetry": 0.5, "isotope": "14N", "quadrupole_coupling_size_MHz": 3.32, "highest_NQR_line_MHz": 2.9}, "H": {"Vzz_1e21_V_per_m2": 2.72, "asymmetry": 0.18, "isotope": "2H", "quadrupole_coupling_size_MHz": 0.188, "highest_NQR_line_MHz": 0.15}, "Cl": {"Vzz_1e21_V_per_m2": -0.98, "asymmetry": 0.0, "Vzz_axis": "along c", "isotope": "35Cl", "quadrupole_coupling_size_MHz": 1.93, "highest_NQR_line_MHz": 0.967}}}, "structure": {"cell": {"a": 7.701, "c": 9.199}, "sites": [["Li", "3a", 0, 0, 0], ["C", "9b", 0.105, 0.895, 0.6066], ["O", "9b", 0.1966, 0.8034, 0.606], ["N", "9b", 0.2333, 0.7667, 0.2733], ["H", "9b", 0.1559, 0.8441, 0.2709], ["Cl", "3a", 0, 0, 0.2577]], "relaxed_in": "r²SCAN+rVV10", "starting_structure": "a measured one from the Crystallography Open Database"}, "ground_state": {"method": "r²SCAN+rVV10", "program": "dft", "energy_above_hull_meV_per_atom": 0, "magnetic_order": "none"}, "notes_on_the_results": {"notes": ["By Löwdin's projections, Cl's p orbital along the axis of Vzz holds 1.94 electrons, and the two across it 1.87 each on average. These counts move charge from anions to cations, so they compare only between sites with like neighbours, and to about 0.03 electron. In our tests an imbalance of under 0.2 electron followed the gradient poorly."]}, "run_times": {"this_property": ["r²SCAN+rVV10 single point with electric field gradients (14 atoms, 256 k-points): 11 s on 4 vCPUs (AMD EPYC).", "r²SCAN+rVV10 single point (14 atoms, 256 k-points): 15 s on 4 vCPUs (AMD EPYC).", "Together these used 1.7 vCPU-minutes."]}}